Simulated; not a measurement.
{"formula": "Ti4AuC2S", "space_group": "P-6m2", "property": "magnetic moments under pressure", "method": {"name": "r²SCAN, from cells of slightly less and more volume with the shape and atoms relaxed, at 0 K", "program": "dft", "known_error": "In our tests of r²SCAN on three strongly magnetic metals, the net moment's fall with pressure was within 12% of the measured one in two of them, but three times too small in YFe₂, and in 29 crystals whose d ln m/d ln V was 1 or more, another meta-GGA found no magnetic order in half, and typically differed by a factor of two in the rest."}, "notes": ["The values leave out spin–orbit coupling."], "caution": "The crystal's structure or ground state is in some doubt; see the notes after the results.", "values": {"log_moment_slope_with_log_volume": 2.9, "hydrostatic_bulk_modulus_GPa": 176}, "structure": {"cell": {"a": 3.136, "c": 12.384}, "sites": [["Ti", "2g", 0, 0, 0.3626], ["Ti", "2h", "1/3", "2/3", 0.1787], ["Au", "1a", 0, 0, 0], ["C", "2i", "2/3", "1/3", 0.2687], ["S", "1d", "1/3", "2/3", 0.5]], "relaxed_in": "r²SCAN", "starting_structure": "a calculated one from the Open Quantum Materials Database"}, "ground_state": {"method": "r²SCAN", "program": "dft", "energy_above_hull_meV_per_atom": 24, "magnetic_order": "ferromagnetic", "kind_of_order_is_decided_in_this_method": false}, "notes_on_the_results": {"notes": ["With 2% less and more volume (steps of 0.02 in ln V), and the shape and atoms relaxed, in the same magnetic order, the pressure changes by +3.68 and −3.36 GPa, which is a bulk modulus of 176 GPa. Each 1% of volume changes a by 0.35% and c by 0.31%.", "The integral of the spin density's size, which is 0.06 μB per atom, changes by −5.52% when squeezed and by +6.08% when stretched, so d ln m/d ln V is 2.90. The net moment changes by −0.021 and +0.022 μB per formula unit.", "The remaining notes are on the crystal's structure and ground state.", "The magnetic order is undecided, since the lowest states are too close to rank with confidence. DFT often gives a metal weak moments that the real one lacks, so this one's may not be real."]}, "run_times": {"this_property": ["r²SCAN relaxation in a fixed cell, 5 runs (8 atoms, 1,024 k-points, spin-polarised): from 19 s (2 steps) to 29 s (4 steps) on 16 vCPUs (AMD EPYC), summing to 2.0 min."]}}